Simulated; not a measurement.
{"formula": "CuZnGaSe3", "space_group": "Cm", "property": "dielectric response", "method": {"name": "r²SCAN perturbation theory, at 0 K", "program": "dft"}, "notes": ["In our tests on crystals that have gaps under 1.5 eV and no Pb or Bi, the electronic permittivity was up to 40% off.", "Our six compounds of Cu had electronic permittivities 15 to 38% too high.", "The indices and the reflectance, at normal incidence, hold well below the gap and above the vibrations, and the polarisability is by Clausius and Mossotti's relation. A single permittivity is a mean over directions, and the single index and the reflectance follow from the mean electronic permittivity. The principal indices are listed lowest first, and the birefringence is their spread.", "Tensors have x along a and y in the plane of a and b, and a Born tensor is that of the atom at its site's listed position, with a row for each direction of the field. An element's sites are numbered in the structure's order.", "The listed frequencies are harmonic, at Γ and transverse, with each degenerate set given once. Stability away from Γ wasn't calculated.", "The static permittivity is for a cell that keeps its shape, so it leaves out any part from a piezoelectric strain.", "The remaining notes are on the crystal's structure and ground state.", "r²SCAN puts Cu's and Ag's filled d levels too high, so such a compound's gap is typically 0.6 to 1.1 eV too narrow, and can close."], "caution": "Some of these results are doubtful; see the notes after them.", "structure": {"cell": {"a": 13.153, "b": 3.971, "c": 5.63, "beta": 115.33}, "sites": [["Cu", "2a", 0, 0, 0], ["Zn", "2a", 0.3358, 0, 0.3422], ["Ga", "2a", 0.6635, 0, 0.6838], ["Se", "2a", 0.1636, 0, 0.4212], ["Se", "2a", 0.4996, 0, 0.763], ["Se", "2a", 0.8347, 0, 0.0857]], "relaxed_in": "r²SCAN", "starting_structure": "a calculated one from the Materials Project"}, "values": {"static_permittivity": 11.3, "electronic_permittivity": 8.58, "ionic_permittivity": 2.71, "refractive_index": 2.93, "principal_refractive_indices": [2.909, 2.928, 2.948], "birefringence": 0.039, "reflectance_below_the_gap": 0.241, "electronic_polarisability_Å3_per_formula_unit": 22.7, "static_permittivity_tensor": [[11.0, 0, -0.1], [0, 11.9, 0], [-0.1, 0, 11.0]], "electronic_permittivity_tensor": [[8.53, 0, -0.1], [0, 8.57, 0], [-0.1, 0, 8.63]], "born_charges_e": [{"site": "Cu", "mean": 0.89, "tensor": [[0.87, 0, 0.1], [0, 0.97, 0], [-0.14, 0, 0.84]]}, {"site": "Zn", "mean": 2.11, "tensor": [[2.13, 0, 0.2], [0, 2.03, 0], [-0.21, 0, 2.17]]}, {"site": "Ga", "mean": 2.63, "tensor": [[2.57, 0, 0.09], [0, 2.89, 0], [0.17, 0, 2.42]]}, {"site": "Se1", "mean": -1.98, "tensor": [[-1.96, 0, 0.32], [0, -2.65, 0], [0.54, 0, -1.34]]}, {"site": "Se2", "mean": -1.7, "tensor": [[-2.16, 0, -0.39], [0, -1.22, 0], [-0.24, 0, -1.73]]}, {"site": "Se3", "mean": -1.95, "tensor": [[-1.45, 0, -0.31], [0, -2.02, 0], [-0.12, 0, -2.37]]}], "infrared_active_frequencies_cm-1": [60, 76, 92, 96, 151, 154, 177, 192, 198, 201, 206, 208, 220, 247, 263], "permittivity_that_each_adds": [0.03, 0.01, 0.0, 0.02, 0.1, 0.04, 0.06, 0.01, 0.49, 0.43, 0.17, 0.41, 0.5, 0.19, 0.26], "other_optical_frequencies_cm-1": [], "highest_polar_longitudinal_frequency_cm-1": 278}, "ground_state": {"method": "r²SCAN", "program": "dft", "energy_above_hull_meV_per_atom": 15, "magnetic_order": "none"}, "notes_on_the_results": {"notes": ["The k-mesh may be coarse for the vibrations. It wasn't refined further, since a small error in their forces would change the static permittivity by under 4%.", "The least direct gap is only 0.43 eV in r²SCAN, whose gaps are usually too narrow, so the electronic permittivity and the figures that follow from it may be too large. In our tests r²SCAN's ε∞ was 7% above measurement in GaAs, but 29% in Cu₂O, whose band edge has d states.", "Of the 2.71 that the ions add to the mean permittivity, 0.50 comes from the vibration at 220 cm⁻¹ (kinetic energy 47% Se and 44% Zn), 0.49 from that at 198 cm⁻¹ (49% Se and 40% Cu) and 0.43 from that at 201 cm⁻¹ (56% Se and 34% Zn). The polar vibrations' mean frequency, weighted by what each adds and taken over inverse squares, is 207 cm⁻¹. That leaves out those under 151 cm⁻¹, which together add only 0.06.", "The lowest optical vibration's kinetic energy is 43% Se, 37% Cu and 19% Zn, and the highest one's 53% Ga and 47% Se."], "on_the_method": {"known_error": "In our tests against measurements, in r²SCAN, electronic permittivities over 5, in transition metals' compounds, were typically 16% too high (12 crystals), and static ones under 20 in those compounds were 13% off (10, mostly measured at room temperature)."}}, "run_times": {"this_property": ["r²SCAN DFPT Γ-point phonons, permittivity and Born charges with their ground state (6 atoms, 320 k-points, further k-points of its own for the field's response): 1.7 min on 16 vCPUs (Intel Xeon)."]}}